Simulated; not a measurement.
{"material": "amorphous SiO₂/largely crystalline HfO₂ with an oxide layer of 75% Dy and 25% B", "family": "dipole layers between amorphous silica and largely crystalline hafnia", "design": {"dopant": "Dy", "codopant": "B", "share": 25}, "added_cations_1e14_per_cm2": {"B": 1.81, "Dy": 5.44}, "method": "Learned potentials made this structure. NEP89 quenched the two films, and PET-MAD relaxed them, and then, with every mass set to 25 u, melted the middle of the stack at 5000 K, held it at 3200 K for 4.5 ps, cooled it to 1400 K in 9 ps and then to 100 K, and relaxed it. r²SCAN in our DFT code at 500 eV (PAW, Γ point, dipole correction) then relaxed it for up to 12 steps, towards 0.12 eV/Å. Atoms tagged 0 stayed where the potentials put them, and those tagged 2 moved as one body. The undoped stacks' and crystalline oxides' values were calculated beforehand in our DFT code, with the same PAW files. A threshold shift is the vacuum step of a blank, which is the same stack with a layer of HfO₂, less this stack's. The learned potential is poor for open 4f shells, so it melted Y in place of Dy, and only the DFT relaxation tells the two apart. There Dy is trivalent, with its 4f electrons held in the core, so their levels are left out of the gap.", "check_against_measurements": "This method missed its check: for six elements, differences between mean shifts were 0.32 V off, where 0.25 was allowed and predicting no change gives 0.44. That supports a large change's direction, and not its size. The other quantities are unchecked. No measured shift was compared for B. Measured with Dy alone, in other stacks: about −0.25 V from a 1 nm cap, of which an unknown share reached the interface (Van Elshocht et al., Journal of Vacuum Science and Technology B 27, 209, 2009).", "limits": "There is no silicon channel, gate metal or fixed charge, and the layer was put at the interface by hand. The potentials have no explicit long-range electrostatics. PET-MAD's energies favour large dipoles more than r²SCAN's do, so it probably exaggerates differences between layers. The slab's free faces can set its gap. The melt's height is fixed by an assumed volume for each oxide, which the added thickness mostly repeats.", "note": "This is one small glass. Its step scatters from glass to glass by 0.6 to 1.2 V, depending on the layer, so only the mean of many is a prediction. A state's shares are as our DFT code divides it among the atoms, and another division would give other shares.", "caution": "Some of these results are doubtful; see the notes after them.", "zero_of_the_shifts": "The blank only adds HfO₂ to HfO₂, which should shift nothing, yet its vacuum step lies 0.26 ± 0.05 V from that of the stack with no layer, for an unknown cause. So the zero of these shifts is unsure by about that much, and those from the blank were mostly more negative than the measured ones. This layer's mean shift is negative from the blank and positive from the stack with no layer, so the calculation doesn't show which way it moves a threshold.", "threshold_shift_of_all_cells_V": {"mean": -0.259, "standard_error": 0.069, "cells": 128, "mean_from_the_stack_with_no_layer": 0.006}, "r2SCAN": {"vacuum_step_hafnia_less_silica_eV": -0.306, "slab_gap_eV": 4.192, "highest_filled_state_shares": {"Si": 0.0, "O": 0.95, "Hf": 0.04, "Dy": 0.01, "B": 0.0}, "lowest_empty_state_shares": {"Si": 0.0, "O": 0.4, "Hf": 0.6, "Dy": 0.0, "B": 0.0}, "threshold_shift_V": -0.942, "largest_force_left_eV_per_angstrom": 0.088, "dopants": {"B": {"effective_coordination_number": 3.36, "oxygen_bond_angstrom": 1.42, "share_of_its_oxygens_on_Si": 0.0, "share_of_its_oxygens_on_Hf": 0.5}, "Dy": {"effective_coordination_number": 5.03, "oxygen_bond_angstrom": 2.26, "share_of_its_oxygens_on_Si": 0.35, "share_of_its_oxygens_on_Hf": 0.52}}, "Si_O_Si_bridges": 45, "oxygens_on_one_Si": 6, "O_O_bonds": 0}, "structure_from_the_learned_potentials": {"cell_angstrom": [10.5, 10.5, 29.0], "elements": "Si O O O O O O Si O Si O O Si O Si Si O O O O O O O Si O Si Si Si O Si O O Si O Si O O O Si Si O O O O O O Si Si O O O O O O Si Si O O O O O Si Si O O O O Si O Si O Si Hf O O Hf O O Hf Hf Hf O O Hf O O Hf O O O O O O Hf Hf O O Hf O O O O O O O O Hf O O Hf O O Hf Hf O O Hf O O O O O O Hf O Hf O O O Hf O O O Hf Hf Hf Hf O O O O O Hf Hf Dy O O O O O Dy Dy B O Dy B O O O O O Dy O Dy", "tags": "11101010101011101001100101010110001111101001011000011100110100110100000121111222111222112121221211121112111222122122121122212111121221212121222211111111111111111111", "positions_angstrom": [[7.416, 3.793, 11.899], [2.474, 9.891, 11.804], [4.005, 5.785, 12.922], [4.388, 4.452, 6.138], [2.381, 7.2, 11.533], [7.135, 4.186, 6.071], [2.362, 2.084, 12.227], [8.097, 5.47, 6.446], [6.951, 2.275, 12.185], [2.338, 1.19, 5.882], [6.297, 1.301, 9.875], [5.652, 2.505, 7.515], [5.568, 7.187, 9.678], [7.038, 6.511, 9.886], [9.876, 5.253, 13.01], [0.326, 8.301, 8.507], [8.19, 8.016, 11.759], [5.387, 7.601, 8.116], [7.51, 8.94, 7.049], [7.062, 10.256, 11.884], [4.569, 3.534, 14.261], [2.685, 3.723, 7.85], [7.8, 0.941, 7.64], [2.389, 2.934, 10.834], [9.202, 10.196, 5.494], [6.189, 1.043, 11.468], [0.176, 9.542, 5.825], [3.37, 5.931, 11.442], [9.549, 5.746, 5.745], [3.188, 0.637, 12.589], [9.942, 5.972, 11.462], [5.148, 8.707, 5.854], [6.307, 1.23, 8.287], [0.181, 9.492, 7.439], [1.698, 8.618, 11.179], [6.273, 4.77, 12.453], [9.58, 7.935, 9.509], [4.386, 6.219, 10.214], [7.362, 5.109, 9.164], [5.132, 10.328, 6.11], [8.782, 3.957, 12.771], [1.743, 5.409, 5.91], [5.978, 4.854, 8.352], [2.644, 4.49, 11.154], [0.517, 6.892, 7.717], [3.432, 2.189, 9.772], [5.182, 4.908, 13.662], [0.481, 6.482, 6.143], [0.49, 7.967, 5.357], [2.345, 2.781, 5.425], [3.814, 0.568, 5.565], [5.644, 8.419, 10.744], [1.536, 8.713, 9.549], [0.598, 4.31, 13.564], [2.765, 4.144, 6.28], [6.256, 7.944, 6.785], [7.687, 4.021, 10.31], [6.341, 8.256, 13.453], [8.501, 5.274, 8.022], [4.679, 0.834, 11.988], [6.557, 0.323, 5.447], [7.849, 10.387, 6.378], [6.686, 8.676, 11.962], [9.322, 6.414, 13.928], [1.267, 0.123, 5.253], [1.138, 2.686, 9.768], [5.297, 0.058, 7.736], [2.272, 2.344, 8.595], [1.971, 1.234, 7.466], [5.749, 4.013, 6.961], [7.004, 6.656, 6.166], [9.572, 7.516, 11.078], [9.971, 2.317, 23.312], [6.527, 9.389, 18.305], [6.984, 4.181, 20.176], [0.406, 6.186, 19.477], [10.027, 4.404, 19.592], [3.573, 4.066, 23.739], [2.13, 7.565, 22.217], [4.721, 5.814, 23.305], [3.128, 2.25, 19.134], [9.931, 0.239, 19.946], [4.891, 6.204, 17.752], [9.969, 5.816, 23.321], [5.971, 5.815, 21.72], [6.013, 0.564, 23.686], [10.384, 2.275, 19.746], [2.021, 3.62, 20.039], [8.821, 7.568, 23.747], [0.899, 2.015, 15.62], [8.824, 0.573, 23.747], [2.07, 0.687, 20.155], [8.822, 4.065, 23.742], [4.72, 9.312, 23.311], [1.104, 9.494, 19.536], [0.72, 9.31, 21.735], [2.983, 4.7, 16.187], [8.871, 4.344, 17.757], [7.071, 5.104, 17.831], [0.764, 4.068, 23.685], [7.358, 7.529, 20.059], [1.95, 7.597, 20.041], [6.454, 1.849, 17.358], [3.248, 9.313, 21.923], [9.954, 8.055, 19.533], [4.675, 7.574, 19.771], [3.32, 7.476, 18.16], [8.5, 2.318, 21.923], [0.764, 0.567, 23.685], [7.386, 7.567, 22.214], [3.066, 0.64, 14.171], [3.572, 7.565, 23.738], [9.971, 9.316, 23.322], [6.108, 6.0, 19.487], [8.499, 9.319, 21.936], [3.245, 5.815, 21.922], [7.197, 0.126, 16.584], [0.727, 2.316, 21.73], [4.75, 3.514, 18.807], [7.186, 0.472, 20.162], [0.719, 5.82, 21.733], [3.251, 2.314, 21.929], [6.014, 4.072, 23.686], [6.451, 2.349, 19.365], [3.573, 0.563, 23.742], [8.355, 9.396, 19.502], [1.221, 8.758, 17.679], [5.47, 10.03, 15.818], [9.808, 6.224, 17.68], [7.387, 0.568, 22.219], [0.042, 8.66, 15.224], [8.498, 5.818, 21.932], [6.012, 7.561, 23.681], [9.869, 8.185, 16.926], [7.384, 4.068, 22.214], [5.174, 9.596, 19.715], [4.719, 2.315, 23.318], [8.589, 2.522, 18.814], [5.973, 2.321, 21.735], [3.487, 9.534, 18.545], [0.763, 7.567, 23.695], [5.974, 9.311, 21.728], [2.135, 4.064, 22.213], [2.136, 0.564, 22.214], [8.836, 8.57, 14.04], [3.65, 8.08, 16.271], [5.767, 5.644, 14.963], [2.88, 2.057, 17.044], [7.886, 8.256, 15.964], [0.176, 8.523, 11.803], [3.33, 10.228, 16.215], [9.446, 2.35, 14.599], [1.996, 4.808, 17.114], [8.718, 3.597, 15.987], [2.375, 3.259, 14.474], [1.362, 2.357, 16.948], [8.328, 0.518, 14.965], [1.036, 3.837, 17.176], [8.95, 9.865, 17.657], [0.85, 1.698, 18.113], [1.944, 5.852, 18.049], [5.194, 4.216, 16.689], [4.734, 1.088, 19.662], [5.757, 7.76, 15.586]]}, "structure_after_r2SCAN": {"cell_angstrom": [10.5, 10.5, 29.0], "elements": "Si O O O O O O Si O Si O O Si O Si Si O O O O O O O Si O Si Si Si O Si O O Si O Si O O O Si Si O O O O O O Si Si O O O O O O Si Si O O O O O Si Si O O O O Si O Si O Si Hf O O Hf O O Hf Hf Hf O O Hf O O Hf O O O O O O Hf Hf O O Hf O O O O O O O O Hf O O Hf O O Hf Hf O O Hf O O O O O O Hf O Hf O O O Hf O O O Hf Hf Hf Hf O O O O O Hf Hf Dy O O O O O Dy Dy B O Dy B O O O O O Dy O Dy", "tags": "11101010101011101001100101010110001111101001011000011100110100110100000121111222111222112121221211121112111222122122121122212111121221212121222211111111111111111111", "positions_angstrom": [[7.453, 3.915, 11.88], [2.465, 10.021, 11.614], [3.953, 5.796, 12.895], [4.388, 4.452, 6.138], [2.367, 7.283, 11.549], [7.135, 4.186, 6.071], [2.393, 2.185, 12.232], [8.097, 5.47, 6.446], [6.912, 2.43, 12.17], [2.338, 1.19, 5.882], [6.302, 1.391, 9.858], [5.652, 2.505, 7.515], [5.572, 7.243, 9.687], [7.03, 6.543, 9.871], [9.874, 5.467, 12.916], [0.326, 8.301, 8.507], [8.162, 8.146, 11.677], [5.387, 7.601, 8.116], [7.51, 8.94, 7.049], [7.109, 10.398, 11.811], [4.767, 3.806, 14.308], [2.685, 3.723, 7.85], [7.8, 0.941, 7.64], [2.386, 2.99, 10.821], [9.202, 10.196, 5.494], [6.196, 1.174, 11.458], [0.176, 9.542, 5.825], [3.327, 5.998, 11.409], [9.549, 5.746, 5.745], [3.182, 0.701, 12.51], [9.91, 6.093, 11.342], [5.148, 8.707, 5.854], [6.307, 1.23, 8.287], [0.181, 9.492, 7.439], [1.695, 8.695, 11.135], [6.333, 4.971, 12.344], [9.535, 8.035, 9.45], [4.376, 6.294, 10.218], [7.36, 5.138, 9.16], [5.132, 10.328, 6.11], [8.824, 4.113, 12.741], [1.743, 5.409, 5.91], [5.978, 4.854, 8.352], [2.612, 4.567, 11.073], [0.517, 6.892, 7.717], [3.438, 2.234, 9.765], [5.309, 5.158, 13.599], [0.481, 6.482, 6.143], [0.49, 7.967, 5.357], [2.345, 2.781, 5.425], [3.814, 0.568, 5.565], [5.649, 8.514, 10.697], [1.556, 8.683, 9.503], [0.671, 4.623, 13.422], [2.765, 4.144, 6.28], [6.256, 7.944, 6.785], [7.744, 4.066, 10.29], [6.337, 8.484, 13.404], [8.501, 5.274, 8.022], [4.688, 0.924, 11.942], [6.557, 0.323, 5.447], [7.849, 10.387, 6.378], [6.685, 8.832, 11.906], [9.317, 6.663, 13.779], [1.267, 0.123, 5.253], [1.135, 2.692, 9.76], [5.297, 0.058, 7.736], [2.272, 2.344, 8.595], [1.971, 1.234, 7.466], [5.749, 4.013, 6.961], [7.004, 6.656, 6.166], [9.539, 7.639, 11.02], [10.239, 2.948, 23.078], [6.665, 9.985, 18.167], [7.295, 4.783, 19.96], [0.64, 6.732, 19.26], [10.287, 4.944, 19.314], [3.841, 4.696, 23.505], [2.398, 8.195, 21.983], [4.989, 6.444, 23.071], [3.362, 2.962, 19.017], [10.181, 0.803, 19.664], [5.262, 6.794, 17.551], [10.237, 6.447, 23.087], [6.239, 6.446, 21.486], [6.281, 1.194, 23.452], [10.496, 2.821, 19.578], [2.389, 4.441, 19.872], [9.089, 8.198, 23.514], [1.226, 2.406, 15.494], [9.092, 1.204, 23.513], [2.3, 1.338, 19.911], [9.09, 4.695, 23.508], [4.988, 9.942, 23.077], [1.406, 10.098, 19.271], [0.988, 9.94, 21.502], [3.348, 5.42, 15.994], [9.166, 4.872, 17.455], [7.353, 5.552, 17.572], [1.032, 4.698, 23.451], [7.692, 8.097, 19.819], [2.183, 8.153, 19.778], [6.576, 2.451, 17.133], [3.516, 9.944, 21.689], [10.243, 8.672, 19.173], [4.998, 8.116, 19.648], [3.646, 7.909, 18.109], [8.768, 2.948, 21.689], [1.032, 1.197, 23.452], [7.654, 8.197, 21.98], [3.064, 0.474, 14.047], [3.84, 8.195, 23.504], [10.24, 9.946, 23.089], [6.451, 6.566, 19.271], [8.767, 9.949, 21.702], [3.513, 6.445, 21.688], [7.241, 0.663, 16.388], [0.995, 2.946, 21.496], [5.025, 4.162, 18.681], [7.465, 1.112, 19.94], [0.987, 6.45, 21.5], [3.519, 2.944, 21.695], [6.282, 4.702, 23.452], [6.7, 2.95, 19.162], [3.841, 1.193, 23.508], [8.577, 9.998, 19.271], [1.305, 9.804, 17.318], [5.556, 10.44, 15.722], [10.062, 6.784, 17.447], [7.655, 1.198, 21.985], [0.141, 9.001, 14.973], [8.766, 6.448, 21.699], [6.28, 8.192, 23.448], [10.032, 8.774, 16.75], [7.652, 4.698, 21.98], [5.329, 10.202, 19.563], [4.988, 2.945, 23.084], [8.774, 3.088, 18.571], [6.242, 2.952, 21.501], [3.605, 9.992, 18.478], [1.031, 8.197, 23.461], [6.242, 9.941, 21.495], [2.403, 4.695, 21.979], [2.404, 1.194, 21.981], [8.878, 8.835, 13.902], [3.747, 8.517, 16.23], [5.921, 6.032, 14.785], [3.139, 2.767, 16.915], [8.043, 8.635, 15.871], [0.16, 8.64, 11.728], [3.3, 10.619, 16.14], [9.734, 2.59, 14.475], [2.285, 5.476, 16.822], [9.0, 3.944, 15.771], [2.514, 3.964, 14.474], [1.656, 2.971, 16.754], [8.421, 0.901, 14.775], [1.312, 4.516, 16.613], [9.026, 10.456, 17.406], [1.089, 2.588, 17.988], [2.17, 6.422, 17.831], [5.482, 4.6, 16.53], [4.95, 1.691, 19.443], [5.865, 8.145, 15.571]]}, "notes_on_the_results": {"known_limit": "Where our DFT code holds a lanthanide's 4f shell in the core, it uses pslibrary's PAW files with an added f projector. That projector was set by agreement with VASP, so a repeat in VASP isn't wholly independent. "}, "run_times": ["melt and quench of 2 cells with the learned potential PET-MAD, 64 runs (164 atoms): 3,274 to 5,510 s each on 4 vCPUs (AMD EPYC).", "r²SCAN relaxation in our DFT code, 128 runs (164 atoms): 138 to 979 s each on 16 vCPUs (AMD EPYC, Intel Xeon).", "HSE06 single point in our DFT code, 4 runs (164 atoms): 504 to 807 s each on 16 vCPUs (AMD EPYC)."]}